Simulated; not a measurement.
{"formula": "Y5Zn", "space_group": "C2/m", "property": "orbital make-up of the electronic states", "method": {"name": "r²SCAN, with Löwdin's projections of the states", "program": "our DFT code", "known_error": "In our tests on 61 crystals, our DFT code and VASP agreed within 0.05 eV on a centre and 1 point on a share nine times in ten, but another choice of orbitals often changes a share by 10 to 60% of itself, and typically moves a centre by 0.1 eV, or by 0.3 for an early metal's d and 0.7 for a metal's p."}, "notes": ["Our DFT code projects the states on free atoms' orbitals, made orthogonal by Löwdin's method, and our own script averages over energy, so counts and shares are approximate.", "The remaining notes are on the crystal's structure and ground state.", "r²SCAN can give a metal moments that are too large, or that the real one lacks, and can choose the wrong order."], "structure": {"cell": {"a": 12.411, "b": 3.67, "c": 8.606, "beta": 113.31}, "sites": [["Y", "2a", 0, 0, 0], ["Y", "4i", 0.3315, 0, 0.2075], ["Y", "4i", 0.3635, 0, 0.6334], ["Zn", "2c", 0, 0, 0.5]], "relaxed_in": "r²SCAN", "starting_structure": "a calculated one from the Alexandria database"}, "values": {"filled_shells": null, "shares_at_the_fermi_level_percent": null}, "ground_state": {"method": "r²SCAN", "program": "our DFT code", "energy_above_hull_meV_per_atom": 53, "magnetic_order": "antiferromagnetic"}, "notes_on_the_results": {"notes": ["A run for this analysis departs from the ground state's: a moment differs by 0.30 μB. So one of the two isn't converged, or they are in different states. For that reason its figures, which follow, don't count as the crystal's values. Filled states per atom, of the shells that this analysis covers, with their centre, and in brackets their mean energies around the 10% and the 90% mark: Y 4d, 2.1 electrons at −0.97 eV (−2.59 to −0.17); Zn 3d, 9.9 electrons at −7.15 eV (−7.22 to −7.08). Energies are from the Fermi level, and states are counted down to −17 eV. A shell may have gaps between its marks, and a little weight in a distant band can pull either one far out. The d shell of Y is wide enough to take in part of its neighbours' states, so its count can be too high.", "A run for this analysis departs from the ground state's: a moment differs by 0.30 μB. So one of the two isn't converged, or they are in different states. For that reason its figures, which follow, don't count as the crystal's values. States at the Fermi level, per eV and per atom of each element: Y 4d 1.042 and Zn 3d 0.015. So the states there are 83% Y 4d and 17% in other orbitals. The d shell of Y is wide enough to take in part of its neighbours' states, so its share can be too high. All the states, of both spins, per eV and atom: 1.046 at the Fermi level. Below it they average 1.259 over 0.3 eV and 1.063 over 1.5 eV, and above it 1.147 and 1.147. Within 1.5 eV of the Fermi level, and averaged over about 0.1 eV, that density is highest (1.38) at −0.15 eV. It is lowest (0.68) at the lower end of that range."]}, "run_times": {"this_property": ["Our DFT code, r²SCAN single point with density of states, 4 runs (12 atoms, 1,944-point k-mesh for the density of states, spin-polarised): from 13 min (300 k-points) to 27 min (1,125 k-points) on 16 vCPUs (AMD EPYC), summing to 74 min."]}}